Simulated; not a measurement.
{"formula": "RbLi2SeCl", "space_group": "I4mm", "property": "refractive index and optical absorption", "method": {"name": "r²SCAN+rVV10 by independent particles, moved to HSE06's gap, without excitons, local fields, phonons or spin–orbit coupling", "program": "dft", "known_error": "In our tests on 54 crystals with direct gaps over 1.2 eV, it missed the refractive index measured below the gap by 3% on average, while Abbe numbers were about a quarter too high, and absorption near the edge was often only half the measured."}, "notes": ["The onsets share the error of HSE06's gap. In our tests on 150 semiconductors to which it gave 1 to 4 eV, HSE06 missed the measured gap by 0.3 eV on average, and was up to about 1 eV too narrow in ionic ones.", "The remaining notes are on the crystal's structure and ground state.", "The gap in r²SCAN+rVV10 is typically 20 to 30% too narrow, by our tests."], "values": {"refractive_index_at_long_wavelengths": 1.82, "electronic_permittivity": 3.31, "refractive_index_at_589_nm": 1.87, "refractive_index_at_589_nm_by_polarisation": {"across c": 1.86, "along c": 1.87}, "birefringence_at_long_wavelengths": 0.007, "birefringence_at_589_nm": 0.012, "abbe_number": 24, "onset_of_direct_absorption_at_1_per_μm_eV": 4.1, "onset_above_band_gap_eV": 0.2, "onset_of_direct_absorption_at_10_per_μm_eV": 5.48, "direct_absorption_at_589_nm_per_μm": 0, "efficiency_of_an_ideal_solar_cell_0.5_μm_thick_by_direct_absorption_percent": 0.0}, "structure": {"cell": {"a": 4.208, "c": 13.274}, "sites": [["Rb", "2a", 0, 0, 0], ["Li", "4b", 0, 0.5, 0.2383], ["Se", "2a", 0, 0, 0.643], ["Cl", "2a", 0, 0, 0.3427]], "relaxed_in": "r²SCAN+rVV10", "starting_structure": "a calculated one from the Alexandria database"}, "ground_state": {"method": "r²SCAN+rVV10", "program": "dft", "energy_above_hull_meV_per_atom": 62, "magnetic_order": "none"}, "notes_on_the_results": {"notes": ["Every transition is moved up by 0.49 eV, which makes the least direct gap 4.05 eV, as in HSE06. The band gap in HSE06 is 3.91 eV, and without phonons nothing is absorbed between the two.", "The transition across r²SCAN+rVV10's least direct gap, at Γ, is allowed: its Kane energy 2|p|²/m is 1.99 eV, as a mean over polarisations (3.0 across c and 0.00 along c). That is summed over the 2 transitions within about 0.03 eV of the lowest.", "Some polarisation reaches 1 per μm at 4.08 eV, and at 4.34 eV all of them do, a spread of 0.26 eV. By axis, it is first reached at 4.08 eV across c and 4.34 eV along c.", "Up to 11 eV, the mean ε₂, smoothed by 0.1 eV, has peaks of 4.9 at 6.6 eV, 4.1 at 7.3 eV and 4.1 at 8.9 eV."]}, "run_times": {"this_property": ["HSE06 single point with band energies (5 atoms, 75 k-points, bands at 2 k-points): 8 s on 16 vCPUs (Intel Xeon).", "r²SCAN+rVV10 single point with independent-particle optics (5 atoms, 147 k-points, 42 bands, k·p interpolation between the k-points): 32 s on 4 vCPUs (Intel Xeon).", "r²SCAN+rVV10 single point with independent-particle optics (5 atoms, 147 k-points, 1 k-point for the optics, 12 empty bands): 23 s on 4 vCPUs (Intel Xeon).", "Together these used 5.8 vCPU-minutes."]}}